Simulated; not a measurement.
{"fragment": "SiH2Cl", "formula": "SiH2Cl", "face": "CoSi(100)", "about": "Part of a network of reactions for the thermal atomic layer deposition of CoSi on itself. The slab was cut from the crystal at rev-vdW-DF2's lattice (a = 4.419 Å), and is 7.5 Å thick, with its lowest 50% of atoms held and Co and Si outermost. In rev-vdW-DF2 it had the lowest surface energy, by only 1 to 3%, of 29 endings of 6 low-index faces that aren't polar, each in its smallest cell, at chemical potentials midway between those of the film's equilibria with its two neighbouring solids. In rev-vdW-DF2's tests of this slab with Cl, CO and an adatom, a finer k-mesh than the energies' moved an energy of adsorption by up to 0.008 eV (0.5%), a wider cell (where the site was the same) by 0.005 eV (0.3%), and more held layers by 0.01 eV (0.7%), where the percentages are of those energies' mean size. The clean slab has no moment in rev-vdW-DF2, but r²SCAN+rVV10 has a magnetic state that is 20 meV an atom lower, which isn't used.", "method": "Plane-wave PAW DFT. rev-vdW-DF2 made the structures and vibrations, from starts that learned potentials proposed, and r²SCAN+rVV10, optB88-vdW and RPBE are single points on those structures. optB88-vdW is close kin to rev-vdW-DF2, so their agreement shows little, and RPBE has no dispersion, so it binds large fragments too weakly. A star marks what is adsorbed. Each fragment is alone in its cell on a clean face, where a film that grows is crowded and rough. Energies are electronic, with no zero-point energy unless they say so. The slab is Co48Si48, with its lowest 48 atoms held, in a cell of 1.17 nm² by 25 Å, with a dipole correction. Its k-mesh is 2×2 shifted for structures and 3×3 for energies, which are extrapolated from a Gaussian smearing of 0.2 eV. Each energy had a search for lower electronic states. rev-vdW-DF2's also tested for a magnet, and the other methods have spin only where it found one. Free molecules and solids were relaxed in rev-vdW-DF2 too, in cells and meshes of their own, and each method has one cutoff for them and the slab. Atoms count as bonded within 1.22 times the sum of their covalent radii plus 0.1 Å, and hollows of different stacking aren't told apart. Wavenumbers are with the slab held still, so by the reduced mass the stretch of a bond to one of its atoms is too low, by up to about half where that atom is much the lighter.", "search": "The learned potential PET-MAD relaxed 40 starts, which were made by docking it at random sites. It then tried 16 changes to the lowest. Another learned potential relaxed 96 more starts. DFT relaxed 4 of the proposed structures.", "known_errors": ["Against 9 binding energies of H, O and small molecules on Ru, Rh and Ir, derived from measurements, the mean absolute error was 0.33 eV (29% of the mean size) in rev-vdW-DF2, 0.49 (43%) in r²SCAN+rVV10, 0.33 (29%) in optB88-vdW and 0.29 (25%) in RPBE. In rev-vdW-DF2, all of them were too strong. RPBE's error is mostly that of NH₃ and two alkanes, which it binds too weakly or not at all. In rev-vdW-DF2, 7 differences between them of over 0.2 eV (0.61 on average) were 25% off, and 100% had the right sign. So rev-vdW-DF2 missed our pass mark (0.2 eV and 25%, with differences under 50% off and 85% right in sign). Trends between faces are barely tested. No measured case had a halogen, a precursor or a large ligand, or was on Mo or a compound.", "A random 75 early fragments were searched again, about three times as hard and from another seed. In rev-vdW-DF2 that found a state over 0.1 eV lower (3% of a mean formation energy) in 6 of them, by at most 0.8 eV. The larger ones among them had had about 50 to 65 starts on PET-MAD, where later ones have 112."], "first_starts_that_became_something_else_on_PET-MAD": {"SiH2* + Cl*": 2, "SiH* + Cl* + H*": 2}, "formation_energy_eV": {"reaction": "SiH4(g) + HCl(g) → SiH2Cl* + 1.5 H2(g)", "rev-vdW-DF2": -2.28, "r²SCAN+rVV10": -2.54, "optB88-vdW": -2.12, "RPBE": -1.39, "range": "1.15 eV, 55% of their mean size (0.42 eV without RPBE)", "signs": "agree"}, "in_rev-vdW-DF2": {"bonded": "Si to 2 Co and 2 Si; H to 1 Co; Cl to 1 Co", "bonds_to_the_slab_Å": {"Si1–Co(s)": [2.24, 2.29], "Si1–Si(s)": [2.73, 2.81], "H2–Co(s)": [1.59], "Cl4–Co(s)": [2.46]}, "own_bonds_Å": {"Si1–H2": 1.74, "Si1–H3": 1.49, "Si1–Cl4": 2.28}, "bader_charge_e": -0.08, "bader_charges_e": {"Si1": 1.62, "H2": -0.42, "H3": -0.62, "Cl4": -0.66}, "work_function_eV": {"clean": 4.79, "with_it": 4.81}, "d_band_centre_of_the_bonded_atoms_when_clean_eV": -1.15, "largest_move_of_a_slab_atom_Å": 0.21, "wavenumbers_cm-1": "86 121 159 223 275 344 491 612 722 942 1644 2148", "poses_and_their_eV_above_it_on_the_structures_mesh": [["Si to 2 Co and 2 Si; H to 1 Co; Cl to 1 Co", 0.0], ["Si to 2 Co and 3 Si; H to 1 Co; Cl to 1 Co", 0.06], ["Si to 2 Co and 3 Si; H to 1 Co; Cl to 1 Co", 0.13], ["Si to 1 Co and 1 Si; H to 1 Co; Cl to 1 Co", 0.29]], "structure_Å": "Si1 0.00 0.00 1.38; H2 -1.69 0.30 1.61; H3 0.33 -0.78 2.61; Cl4 0.70 2.02 2.17; Co(s) 0.70 -0.50 -0.74; Si(s) -0.40 1.70 -0.83; Si(s) -0.89 -2.18 -0.02; Co(s) -1.80 0.05 0.05; Co(s) 1.21 3.08 0.01"}, "run_times": ["a search for a fragment's poses with the learned potential PET-MAD (100 atoms): 215 s on 16 vCPUs (AMD EPYC).", "relaxations with a learned potential, and not DFT (100 atoms): 10 s on one shared H100.", "rev-vdW-DF2 relaxation of a slab, 5 runs (96 to 100 atoms): 26 to 132 s each on 16 vCPUs (AMD EPYC).", "rev-vdW-DF2 single point on a slab, with a search for lower electronic states, 4 runs (96 to 100 atoms): 18 to 660 s each on 16 vCPUs (AMD EPYC).", "r²SCAN+rVV10 single point on a slab, with a search for lower electronic states, 2 runs (96 to 100 atoms): 173 to 193 s each on 16 vCPUs (AMD EPYC).", "optB88-vdW single point on a slab, with a search for lower electronic states, 2 runs (96 to 100 atoms): 42 to 59 s each on 16 vCPUs (AMD EPYC).", "RPBE single point on a slab, with a search for lower electronic states, 2 runs (96 to 100 atoms): 36 to 61 s each on 16 vCPUs (AMD EPYC).", "rev-vdW-DF2 force constants of an adsorbate by finite differences in the DFT code (100 atoms): 475 s on 16 vCPUs (AMD EPYC)."]}